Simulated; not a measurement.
{"formula": "Mg3RhAu", "space_group": "Cmcm", "property": "Mössbauer parameters", "of": {"nucleus": "197Au"}, "method": {"name": "r²SCAN", "program": "dft", "known_error": "Those of linear gold(I) were 11 to 38% too small, and those of square-planar gold(III) up to 1.9 mm/s off, most of all where the measured one is near zero."}, "notes": ["Spin–orbit coupling is left out, which can move the gradients at and beside Au. In our tests it moved some heavy elements' by next to nothing, and Bi's in Bi₂Se₃ by over half.", "The line was fitted to shifts from −1.47 to +2.45 mm/s, so one outside that range may be further off."], "structure": {"cell": {"a": 4.577, "b": 16.163, "c": 4.578}, "sites": [["Mg", "4c", 0, 0.0613, 0.25], ["Mg", "4c", 0, 0.2491, 0.25], ["Mg", "4c", 0, 0.4347, 0.25], ["Rh", "4c", 0, 0.8485, 0.25], ["Au", "4c", 0, 0.655, 0.25]], "relaxed_in": "r²SCAN", "starting_structure": "a calculated one from the Alexandria database"}, "values": {"sites": {"Au": {"isomer_shift_mm_per_s": null, "quadrupole_splitting_mm_per_s": -0.09, "Vzz_1e21_V_per_m2": -0.76, "asymmetry": 0.68, "Vzz_axis": "along b"}}}, "ground_state": {"method": "r²SCAN", "program": "dft", "energy_above_hull_meV_per_atom": 46, "magnetic_order": "none"}, "notes_on_the_results": {"notes": ["The parameters are for atoms at rest. Velocities are for the γ ray of 77.3 keV. The splitting has the sign of eQVzz, for the ground level's tabulated quadrupole moment Q of +547 mb (Stone, IAEA, INDC(NDS)-0833, 2021).", "At Au the isomer shift comes out as +3.75 mm/s.", "At Au, a coarser mesh of k-points changes the quadrupole splitting by 0.01 mm/s.", "By Löwdin's projections in the DFT code, Au's d orbitals hold 9.81 electrons, and dxy + dx²−y² − (dxz + dyz)/2 − dz² is 0.00, with z along the axis of Vzz. These counts move charge from anions to cations, so they compare only between sites with like neighbours, and to about 0.03 electron. A positive imbalance makes Vzz more positive, but uneven p orbitals, which aren't counted, often outweigh it.", "The isomer shift is against a source in Pt, from the density at the nucleus by a straight line that is fitted to the measured shifts of 12 sites. It misses those by nearly a fifth of their range, so the shift isn't given as a value."]}, "run_times": {"this_property": ["r²SCAN single point with electric field gradients (10 atoms, 2,250 k-points): 2.9 min on 4 vCPUs (Intel Xeon).", "r²SCAN single point with electric field gradients on a coarser k-mesh as a check (10 atoms, 1,188 k-points): 2.1 min on 4 vCPUs (Intel Xeon).", "r²SCAN single point (10 atoms, 540 k-points): 40 s on 4 vCPUs (AMD EPYC).", "Together these used 23 vCPU-minutes."]}}